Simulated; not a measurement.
{"formula": "MnAuGa", "space_group": "P-6m2", "property": "relaxed structure and formation energy", "method": {"name": "r²SCAN", "program": "our DFT code", "known_error": "On magnetic metals in our tests, it missed measured formation enthalpies by 0.08 eV per atom and volumes by 2% on average. Its competing phases and elements may have used any of our builds. Put on one zero, their energies agreed within 0.13 meV per atom in nine of ten, but about one magnetic run in fifty ended in another state."}, "notes": ["A learned potential took the relaxation's first steps, and DFT finished it. No distortion of lower symmetry was looked for, except any that an order of spins or orbitals brings, so the crystal may be unstable against one.", "The values with spin–orbit coupling rest on a further run, with no atom moved and the spins started along c. All the others leave it out. In our tests on six compounds, our DFT code and VASP differed by 0.01 eV per atom on average in the coupling's effect on the formation energy.", "The hull is built from a list of measured and predicted phases of these elements, in the same method. Most of those were relaxed by a learned potential and then loosely by DFT, which in a few left the potential's cell as it was.", "In our tests the cohesive energies of 22 transition metals missed by 0.4 eV per atom on average, and a compound carries its elements' errors in proportion.", "The states at the Fermi level are averaged over about 0.1 eV.", "The formation energy is relative to antiferromagnetic δ-Mn (lower in r²SCAN than its usual form), fcc Au and α-Ga.", "Our list of phases has no other structure of this formula, so none was compared.", "r²SCAN can give a metal moments that are too large, or that the real one lacks, and can choose the wrong order.", "r²SCAN's large moments on Mn made several metals' volumes over 5% too large in our tests."], "values": {"formation_energy_eV_per_atom": -0.244, "energy_above_hull_meV_per_atom": 41, "cohesive_energy_eV_per_atom": 3.41, "band_gap_eV": 0.0, "states_at_fermi_level_per_eV_per_atom": 0.33, "unenhanced_sommerfeld_coefficient_mJ_per_K2_per_mol_of_atoms": 0.78, "density_g_per_cm3": 10.78, "volume_Å3_per_atom": 16.52, "magnetic_order": "antiferromagnetic", "kind_of_order_is_decided_in_this_method": true, "net_moment_μB_per_formula_unit": 0.0, "formation_energy_with_spin_orbit_eV_per_atom": -0.261, "band_gap_with_spin_orbit_eV": 0.0, "states_at_fermi_level_with_spin_orbit_per_eV_per_atom": 0.33, "dimensions_of_bonding": 3, "is_polar": false, "nearest_neighbours_Å": {"Au–Ga": 2.52, "Mn–Au": 2.93}, "neighbours": {"Mn": "6 Au at 2.93 Å, 6 Ga at 2.93 Å and 2 Mn at 2.99 Å", "Au": "3 Ga at 2.52 Å, 6 Mn at 2.93 Å and 2 Au at 2.99 Å", "Ga": "3 Au at 2.52 Å, 6 Mn at 2.93 Å and 2 Ga at 2.99 Å"}, "lowest_mixture_of_other_formulas": [{"formula": "AuGa2", "space_group": "Fm-3m", "share_of_atoms": 0.5, "formation_energy_eV_per_atom": -0.225, "structure_is_from": "the Materials Project"}, {"formula": "Mn2Au", "space_group": "I4/mmm", "share_of_atoms": 0.5, "formation_energy_eV_per_atom": -0.344, "structure_is_from": "the Materials Project"}], "energy_above_that_mixture_meV_per_atom": 41}, "structure": {"cell": {"a": 4.372, "c": 2.993}, "sites": [["Mn", "1a", 0, 0, 0], ["Au", "1d", "1/3", "2/3", 0.5], ["Ga", "1f", "2/3", "1/3", 0.5]], "relaxed_in": "r²SCAN", "before_relaxation": {"source": "a calculated one from the Alexandria database", "space_group": "P-6m2", "cell": {"a": 4.412, "c": 2.915}, "sites": [["Mn", "1a", 0, 0, 0], ["Au", "1d", "1/3", "2/3", 0.5], ["Ga", "1f", "2/3", "1/3", 0.5]]}}, "run_times": {"relaxation_and_ground_state": ["The learned potential PET-OMat, first guess at the structure, which DFT may not use (3 atoms): 11 s on 4 vCPUs (AMD EPYC).", "Our DFT code, r²SCAN single point, 12 runs (spin-polarised): from 7 s (3 atoms, 216 k-points) to 30 s (12 atoms, 324 k-points, light settings) on 4 vCPUs (Intel Xeon), summing to 3.3 min.", "Our DFT code, r²SCAN single point, 3 runs (spin-polarised): from 19 s (12 atoms, 576 k-points, light settings) to 36 s (6 atoms, 3,072 k-points) on 16 vCPUs, summing to 78 s.", "Our DFT code, r²SCAN relaxation (3 atoms, 1,053 k-points, spin-polarised, 7 steps): 20 s on 4 vCPUs (Intel Xeon).", "Our DFT code, r²SCAN relaxation, 4 runs (spin-polarised): from 10 s (3 atoms, 4,950 k-points, 5 steps) to 47 s (12 atoms, 1,536 k-points, 5 steps) on 16 vCPUs, summing to 1.9 min.", "Our DFT code, r²SCAN single point with band energies (12 atoms, 1,536 k-points, bands at 120 k-points, spin-polarised): 43 s on 16 vCPUs (AMD EPYC).", "Our DFT code, r²SCAN single point with density of states (12 atoms, 147 k-points, 1,176-point k-mesh for the density of states, spin-polarised): 17 s on 16 vCPUs (AMD EPYC).", "Our DFT code, r²SCAN+SOC single point with density of states (12 atoms, 147 k-points, 1,176-point k-mesh for the density of states): 29 s on 16 vCPUs (AMD EPYC).", "Together these used 91 vCPU-minutes."]}}